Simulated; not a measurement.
{"step": "Mo(C6H6)(CO)3* → Mo(cyclo[CCHCHCHCHCH])(CO)3* + H*", "covered_by": "O*, 20 in the cell, or 11.4 a nm²", "abbreviations": {"C6H6": "benzene, C6H6"}, "face": "Mo(110)", "about": "Part of a network of reactions for the thermal atomic layer deposition of Mo on itself. The slab was cut from the crystal at rev-vdW-DF2's lattice (a = 3.149 Å), and is 6.7 Å thick, with its lowest 50% of atoms held. In rev-vdW-DF2's tests of this slab with Cl, CO and an adatom, a finer k-mesh than the energies' moved an energy of adsorption by up to 0.03 eV (1.5%), a wider cell (where the site was the same) by 0.02 eV (0.8%), and more held layers by 0.02 eV (0.9%), where the percentages are of those energies' mean size. ", "method": "Plane-wave PAW DFT in our DFT code. rev-vdW-DF2 made the structures and vibrations, from starts that learned potentials proposed, and r²SCAN+rVV10, optB88-vdW and RPBE are single points on those structures. optB88-vdW is close kin to rev-vdW-DF2, so their agreement shows little. RPBE has no dispersion, so it binds large fragments too weakly, to the slab and to each other. A star marks what is adsorbed. Energies are electronic, with no zero-point energy unless they say so. PET-MAD ran with D3 dispersion. The slab is Mo100, with its lowest 50 atoms held, in a cell of 1.75 nm² by 25 Å, with a dipole correction. Its k-mesh is 2×2 shifted for structures and 3×3 for energies, which are extrapolated from a Gaussian smearing of 0.2 eV. Each energy had a search for lower electronic states. rev-vdW-DF2's also tested for a magnet, and the other methods have spin only where it found one. In a bond or a structure the slab's atoms are marked (s) and the layer's (l), and z is from the slab's highest atom under the layer alone. Atoms count as bonded within 1.22 times the sum of their covalent radii plus 0.1 Å, and hollows of different stacking aren't told apart. Wavenumbers are with the slab held still, so by the reduced mass the stretch of a bond to one of its atoms is too low, by up to about half where that atom is much the lighter. The layer is held still too, so the stretch of a heavy atom's bond to one of its light atoms can be several times too low. The layer's copies are spectators, and whatever the equation names is added to them. Every structure has that same count, which stay whole on the slab but are arranged anew, and its energy is taken against the layer alone, as its own search arranged it, which needn't be the lowest way. What is added can squeeze the spectators into the rest of a small cell, which can cost more than on a wide face at this coverage. Only a metal atom that is added, bare or in a complex, may bond to spectators, and not if one of its ligands is their like. Any other bond to one counts as another species, and so as another step. Whether such a layer would form, or last at a process's temperature, isn't tested here. Each reactant and product is at its lowest found, in a cell of its own with the whole layer. But Mo(C6H6)(CO)3* was sought by landing the free molecule, so a lower form may lie behind a barrier. A path may pass through such a form, and the values still count from the given one.", "the_layer_alone_in_rev-vdW-DF2": {"copies_by_their_bonds": {"O to 3 Mo": 16, "O to 4 Mo": 4}}, "search": "The learned potential PET-MAD began 18 scans and 40 guesses with the bonds half made, tried tops in 64 further arrangements of the spectators, and refined the lowest. A further search put DFT's top on the clean face among the spectators. DFT tried only the lowest few paths, and a lower one may exist. Moves between sites, of the spectators too, are taken to be faster than the step.", "known_errors": ["Against 15 barriers of small molecules on Ru, Rh, Ir and NiAl, derived from measurements (three are those of functionals that match molecular beams, one of them RPBE), the mean absolute error was 0.41 eV (46% of the mean size) in rev-vdW-DF2, 0.50 (55%) in r²SCAN+rVV10, 0.35 (39%) in optB88-vdW and 0.16 (18%) in RPBE. On average rev-vdW-DF2 put the 7 from the gas 0.56 eV (77%) too low, the 5 splittings on the surface 0.29 eV (31%) too low and the 3 recombinations 0.28 eV (22%) too high. In rev-vdW-DF2, 29 differences between them of over 0.2 eV (0.87 on average) were 58% off, and 86% had the right sign. So rev-vdW-DF2 missed our pass mark (0.2 eV and 25%, with differences under 50% off and 85% right in sign). RPBE met it. Trends between faces are barely tested. No measured case had a halogen, a precursor or a large ligand, or was on Mo or a silicide.", "In all 26 whole reactions that were checked against tabulated enthalpies (of metal halides, carbonyls and RuO₄), all four methods put the way from the gaseous precursor to the film too far uphill, by a mean 1.6 to 1.9 eV a molecule (47% to 57% of the mean size). Their spread doesn't show this error, and how it's shared among the steps is unknown.", "That check is of clean faces. Among spectators only two values were checked, water's binding among O on Ru and CO's barrier to burning among O on Rh (with 0.44 of a layer, against the measured 0.5), and the mean absolute error was 0.18 eV (20% of the mean size) in rev-vdW-DF2, 0.33 (37%) in r²SCAN+rVV10, 0.18 (21%) in optB88-vdW and 0.27 (30%) in RPBE. These are too few for a pass.", "A lower arrangement may exist. A fragment that is no step's reactant has seldom had such a start.", "Of 161 random states and tops on covered faces, a search twice as long from another seed found one lower by over 0.1 eV for 29 (18%), by 1.12 eV at most, and only a higher one for 25. It found one for 1 of the 2 that had none.", "In 14 random cases with no spin in the narrower cells, VASP's r²SCAN+rVV10 gave the saddles' heights over their two ends within 0.008 eV of this program's on average (1.0% of their mean size), and 0.04 eV at worst."], "outcome": "The top is a saddle that was converged on DFT's forces, with a negative curvature along its mode. DFT relaxations from its two sides gave the structures before and after it. Those could stop at 0.05 eV/Å, so either may be a shelf and no true minimum.", "top_above_the_reactants_eV": {"covered": {"rev-vdW-DF2": 1.84, "r²SCAN+rVV10": 1.98, "optB88-vdW": 1.87, "RPBE": 1.91, "range": "0.14 eV, 7% of their mean size (0.14 eV without RPBE)"}, "clean": {"rev-vdW-DF2": 1.15, "r²SCAN+rVV10": 1.29, "optB88-vdW": 1.22, "RPBE": 1.18}}, "top_above_the_free_molecule_eV": {"covered": {"rev-vdW-DF2": -0.11, "r²SCAN+rVV10": -0.48, "optB88-vdW": 0.13, "RPBE": 3.16, "range": "3.64 eV, 375% of their mean size (0.61 eV without RPBE)", "signs": "differ"}, "clean": {"rev-vdW-DF2": -4.17, "r²SCAN+rVV10": -4.56, "optB88-vdW": -3.84, "RPBE": -1.49}}, "top_above_the_products_eV": {"covered": {"rev-vdW-DF2": 1.09, "r²SCAN+rVV10": 1.11, "optB88-vdW": 1.46, "RPBE": 1.93, "range": "0.84 eV, 60% of their mean size (0.37 eV without RPBE)"}, "clean": {"rev-vdW-DF2": 1.36, "r²SCAN+rVV10": 1.55, "optB88-vdW": 1.34, "RPBE": 1.2}}, "reaction_energy_eV": {"covered": {"rev-vdW-DF2": 0.76, "r²SCAN+rVV10": 0.88, "optB88-vdW": 0.41, "RPBE": -0.02, "range": "0.90 eV, 174% of their mean size (0.47 eV without RPBE)", "signs": "too near zero to tell"}, "clean": {"rev-vdW-DF2": -0.2, "r²SCAN+rVV10": -0.26, "optB88-vdW": -0.12, "RPBE": -0.02}}, "rise_of_the_top_from_the_clean_face_eV": {"rev-vdW-DF2": 4.06, "r²SCAN+rVV10": 4.08, "optB88-vdW": 3.98, "RPBE": 4.66, "range": "0.68 eV, 16% of their mean size (0.10 eV without RPBE)", "signs": "agree"}, "rates": {"about": "By transition-state theory, at kT/h over the highest in free energy of the top and the two sides, with no tunnelling, diffusion or count of equivalent paths. Where two fragments meet, a constant is per site, and is to be multiplied by both coverages. The adsorbate's atoms vibrate harmonically on a rigid slab, with imaginary modes and those under 50 cm⁻¹ raised to that, which understates the entropy of what is loosely bound. They leave out the layer's own vibrations and the entropy of its arrangements.", "°C": [200, 300, 400], "forward": {"rev-vdW-DF2_zero_point_change_to_the_top_eV": -0.17, "rev-vdW-DF2_prefactor_over_the_top_at_300_°C_per_s": "1.0e+13", "log10_rate_constant_per_s": {"rev-vdW-DF2": [-4.9, -1.7, 0.6], "r²SCAN+rVV10": [-6.4, -2.9, -0.5], "optB88-vdW": [-5.2, -1.9, 0.4], "RPBE": [-5.6, -2.3, 0.0], "range": [1.5, 1.2, 1.1], "range_without_RPBE": [1.5, 1.2, 1.1]}}, "backward": {"rev-vdW-DF2_zero_point_change_to_the_top_eV": -0.04, "rev-vdW-DF2_prefactor_over_the_top_at_300_°C_per_s": "1.0e+10", "log10_rate_constant_per_s": {"rev-vdW-DF2": [-1.0, 0.8, 2.2], "r²SCAN+rVV10": [-1.3, 0.7, 2.0], "optB88-vdW": [-5.0, -2.5, -0.6], "RPBE": [-10.1, -6.6, -4.2], "range": [9.1, 7.4, 6.4], "range_without_RPBE": [4.0, 3.3, 2.8]}}, "from_the_gas": {"about": "Of an ideal gas that is trapped at every collision, and then either leaves or takes this step, on 15 sites a nm². It assumes a free way to where the path begins, which may be a ready hole in the layer, so the real chance may be orders of magnitude lower.", "collisions_per_site_and_s_at_10_Pa": [5000.0, 4600.0, 4200.0], "log10_chance_per_collision_if_the_way_in_is_free": {"rev-vdW-DF2": [-5.4, -5.8, -6.0], "r²SCAN+rVV10": [-1.4, -2.5, -3.2], "optB88-vdW": [-8.0, -7.9, -7.8], "RPBE": [-40.3, -34.5, -30.5], "range": [38.9, 32.0, 27.3], "range_without_RPBE": [6.6, 5.4, 4.6]}}}, "in_rev-vdW-DF2": {"apart": {"Mo(C6H6)(CO)3*": "Mo to 3 Mo; C to 4 Mo; O to 2 Mo; C to 3 Mo (×2); O to 1 Mo (×2)", "Mo(cyclo[CCHCHCHCHCH])(CO)3*": "Mo to 4 Mo; C to 2 Mo; Mo to a spectator's O", "H*": "H to 3 Mo"}, "along_the_path": {"before": {"eV_against_the_top_on_the_structures_mesh": -1.72, "parting_C10–H11_Å": 1.09, "bonded": "Mo to 4 Mo; C to 3 Mo (×2); O to 2 Mo; O to 1 Mo"}, "top": {"eV_against_the_top_on_the_structures_mesh": 0.0, "parting_C10–H11_Å": 1.64, "bonded": "Mo to 3 Mo; C to 1 Mo; H to 2 Mo; C to 3 Mo (×2); O to 2 Mo; O to 1 Mo"}, "after": {"eV_against_the_top_on_the_structures_mesh": -0.31, "parting_C10–H11_Å": 2.21, "bonded": "Mo to 2 Mo; C to 1 Mo; H to 3 Mo; C to 3 Mo; O to 2 Mo; C to 2 Mo; O to 1 Mo"}}, "at_the_top": {"bonds_to_the_slab_Å": {"Mo1–Mo(s)": [2.77, 3.2, 3.33], "C10–Mo(s)": [2.32], "H11–Mo(s)": [1.81, 1.95], "C16–Mo(s)": [2.05, 2.22, 2.64], "O17–Mo(s)": [2.11, 2.14], "C18–Mo(s)": [2.22, 2.24, 2.39], "O19–Mo(s)": [2.12]}, "own_bonds_Å": {"Mo1–C2": 2.43, "Mo1–C4": 2.38, "C2–C4": 1.41, "Mo1–C6": 2.37, "C4–C6": 1.43, "Mo1–C8": 2.34, "C6–C8": 1.42, "Mo1–C10": 2.19, "C8–C10": 1.42, "Mo1–C12": 2.31, "C2–C12": 1.41, "C10–C12": 1.45, "Mo1–C14": 2.04, "C14–O15": 1.15, "Mo1–C16": 2.12, "C16–O17": 1.35, "Mo1–C18": 2.1, "C18–O19": 1.29}, "bader_charge_e": -1.56, "bader_charges_e": {"Mo1": 1.25, "C2": -0.07, "C4": -0.09, "C6": -0.1, "C8": -0.06, "C10": -0.32, "C12": -0.09, "C14": 0.92, "O15": -1.07, "C16": -0.2, "O17": -1.05, "C18": 0.05, "O19": -1.06}, "work_function_eV": {"the_layer_alone": 6.07, "with_it": 5.04}, "wavenumbers_cm-1": "477i 54 89 90 104 119 140 190 210 220 269 287 313 330 342 378 390 401 406 430 439 442 470 499 514 535 581 602 608 652 784 848 864 905 941 953 958 977 994 1061 1089 1139 1154 1228 1273 1326 1378 1411 1450 1483 1534 2009 3075 3098 3107 3114 3147", "to_the_nearest_spectators_Å": ["H13–O(l) 2.14", "H11–O(l) 2.49", "O17–O(l) 2.52"], "structure_Å": "Mo1 0.00 0.00 2.53; C2 0.10 1.65 4.32; H3 -0.71 2.24 4.74; C4 0.42 0.38 4.85; H5 -0.15 -0.02 5.68; C6 1.51 -0.37 4.32; H7 1.77 -1.34 4.75; C8 2.24 0.11 3.20; H9 3.05 -0.50 2.80; C10 1.78 1.27 2.52; H11 2.93 1.23 1.34; C12 0.77 2.09 3.15; H13 0.49 3.04 2.73; C14 -1.26 -1.36 3.39; O15 -1.94 -2.09 3.96; C16 -1.72 0.29 1.33; O17 -3.01 -0.07 1.54; C18 0.92 -1.60 1.54; O19 1.06 -2.81 1.96; Mo(s) -0.43 -0.86 -0.07; Mo(s) -1.30 1.89 0.12; Mo(s) 1.54 1.61 0.24; Mo(s) 4.22 1.50 -0.10; Mo(s) -3.08 -1.51 -0.04; Mo(s) -4.00 1.04 0.04; Mo(s) 0.46 -3.38 0.01; Mo(s) 2.29 -0.96 -0.12; O(l) -0.89 3.57 1.18; O(l) 4.59 3.08 1.15; O(l) -5.47 0.31 1.20"}}, "notes": ["Some of the clean face's values are from a cell of another width.", "The two faces' tops are bound in unlike ways, so their difference includes a change of path.", "In RPBE the reactant lies above the free molecule at this structure, so barriers and rates from that state mean little there."], "doubts": ["The barrier to getting through the layer from the gas has no estimate here, and may be what limits this step.", "Some of these results are doubtful; see the notes after them."], "notes_on_the_results": {"doubts": ["On PET-MAD 14 of 112 starts of Mo(C6H6)(CO)3* on the clean face broke up, so it may split as it lands. Its state is only the lowest that stayed whole.", "Mo(cyclo[CCHCHCHCHCH])(CO)3* on the clean face has a ring that lies on the slab, and holds its Mo by only one carbon, so it's well on the way to splitting."]}, "run_times": ["a search for a fragment's layers with the learned potential PET-MAD (137 atoms): 3,365 s on 16 vCPUs (AMD EPYC).", "anneals by molecular dynamics, and relaxations with a learned potential, and not DFT (120 atoms): 127 s on one shared H100.", "relaxations with a learned potential, and not DFT (120 atoms): 2 s on one shared H100.", "rev-vdW-DF2 relaxation of a slab in our DFT code, 5 runs (120 atoms): 97 to 218 s each on 16 vCPUs (AMD EPYC).", "rev-vdW-DF2 single point on a slab in our DFT code, with a search for lower electronic states, 3 runs (120 atoms): 42 to 709 s each on 16 vCPUs (AMD EPYC).", "a search for a fragment's poses with the learned potential PET-MAD (119 atoms): 2,247 s on 16 vCPUs (AMD EPYC).", "a search for a step's saddles with the learned potential PET-MAD, 3 runs (119 to 139 atoms): 2,427 to 5,726 s each on 16 vCPUs (AMD EPYC, Intel Xeon).", "a search for a fragment's poses among spectators with the learned potential PET-MAD (139 atoms): 1,205 s on 16 vCPUs (Intel Xeon).", "rev-vdW-DF2 search for a saddle and its ends in our DFT code, with the learned potential PET-MAD choosing the steps, 3 runs (139 atoms): 2,512 to 3,548 s each on 16 vCPUs (AMD EPYC, Intel Xeon).", "r²SCAN+rVV10 single point on a slab in our DFT code, with a search for lower electronic states, 2 runs (120 to 139 atoms): 326 to 393 s each on 16 vCPUs (AMD EPYC).", "optB88-vdW single point on a slab in our DFT code, with a search for lower electronic states, 2 runs (120 to 139 atoms): 104 to 582 s each on 16 vCPUs (AMD EPYC, Intel Xeon).", "RPBE single point on a slab in our DFT code, with a search for lower electronic states, 2 runs (120 to 139 atoms): 100 to 114 s each on 16 vCPUs (AMD EPYC).", "a run of our DFT code that needed more memory (139 atoms): 480 s on 16 vCPUs (AMD EPYC).", "rev-vdW-DF2 single point on a slab in our DFT code, with a search for lower electronic states (139 atoms): 689 s on 32 vCPUs (AMD EPYC).", "rev-vdW-DF2 force constants of an adsorbate by finite differences in our DFT code, 4 runs (139 atoms): 1,066 to 2,738 s each on 16 vCPUs (AMD EPYC, Intel Xeon)."]}